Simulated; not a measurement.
{"formula": "Sr2SiO4", "space_group": "P2_1/c", "property": "Seebeck coefficient against doping and temperature", "of": {"carriers": "holes"}, "method": {"name": "Boltzmann equation at a constant relaxation time, on r²SCAN's bands with spin–orbit coupling", "program": "The DFT code and BoltzTraP2 26.3.1", "known_error": "In our only tests with gaps over 1 eV in r²SCAN, on three oxides and TiCoSb, whose gaps reach 2.2 eV, it fell short of all 14 measured coefficients, typically by a third. Our checks add no k-points between the lines that a note describes, so a value can occasionally be off by several times what they show, above all where many bands cross near an edge, as in a supercell."}, "notes": ["Each mass is that of one parabolic band with as many holes and the same conductivity or Seebeck coefficient.", "The values without an axis are for grains of all orientations side by side. In so low a symmetry the axes are the conductivity's principal ones, which are found anew at each doping and temperature.", "While one sign of carrier conducts, the coefficient depends on how the relaxation time changes with energy, and not on its length. The second set of values has scattering in proportion to the density of states, which in doped crystals missed measurements by more, nearly always falling short, and sometimes had the wrong sign.", "Doping only moves the Fermi level in the static crystal's bands, which is crude at 10²¹ per cm³. Phonon drag and polarons are left out, and whether the crystal can be so doped or so heated isn't calculated.", "The remaining notes are on the crystal's structure and ground state.", "The gap in r²SCAN is typically 20 to 30% too narrow, by our tests."], "caution": "Some of these results are doubtful; see the notes after them.", "values": {"net_doping_per_cm3": [1e+18, 1e+19, 1e+20, 1e+21], "seebeck_coefficient_microvolt_per_K": {"300 K": [708, 510, 315, 139], "600 K": [793, 595, 397, 203], "900 K": [835, 636, 438, 242]}, "seebeck_coefficient_with_scattering_by_density_of_states_microvolt_per_K": {"300 K": [620, 422, 228, 68], "600 K": [744, 546, 349, 169], "900 K": [809, 611, 413, 223]}, "seebeck_coefficient_by_axis_microvolt_per_K": {"best conducting": {"300 K": [716, 518, 323, 146], "600 K": [786, 588, 390, 192], "900 K": [816, 617, 419, 219]}, "second": {"300 K": [685, 486, 290, 108], "600 K": [764, 566, 368, 175], "900 K": [810, 611, 414, null]}, "third": {"300 K": [757, 559, 366, 201], "600 K": [870, 672, 474, 279], "900 K": [904, 706, 507, 277]}}, "conductivity_over_relaxation_time_1e18_per_ohm_m_s": {"300 K": [0.0054, 0.054, 0.52, 4.1], "600 K": [0.0031, 0.031, 0.3, 2.7], "900 K": [0.0023, 0.023, 0.23, 2.1]}, "conductivity_over_relaxation_time_by_axis_1e18_per_ohm_m_s": {"best conducting": {"300 K": [0.0084, 0.084, 0.81, 6.6], "600 K": [0.0048, 0.048, 0.48, 4.3], "900 K": [0.0034, 0.034, 0.33, 3.1]}, "second": {"300 K": [0.0063, 0.063, 0.6, 4.2], "600 K": [0.0029, 0.029, 0.28, 2.4], "900 K": [0.0019, 0.019, 0.19, 1.7]}, "third": {"300 K": [0.0016, 0.016, 0.15, 1.4], "600 K": [0.0015, 0.015, 0.15, 1.5], "900 K": [0.0016, 0.016, 0.16, 1.6]}}, "fermi_level_below_the_valence_band_top_eV": {"300 K": [-0.15, -0.09, -0.03, 0.04], "600 K": [-0.37, -0.25, -0.13, -0.01], "900 K": [-0.61, -0.43, -0.25, -0.07]}, "conductivity_mass_in_electron_masses": {"300 K": [5.2, 5.2, 5.4, 6.9], "600 K": [9.1, 9.2, 9.3, 10], "900 K": [12, 12, 12, 13]}, "seebeck_mass_in_electron_masses": {"300 K": [5.3, 5.3, 5.3, 5.5], "600 K": [5.1, 5.1, 5.1, 4.9], "900 K": [4.7, 4.7, 4.7, 4.6]}, "highest_power_factor_over_relaxation_time_1e10_W_per_m_K2_s": {"300 K": 8.2, "600 K": 11, "900 K": 12}, "doping_at_that_power_factor_per_cm3": {"300 K": 6e+20, "600 K": 1e+21, "900 K": 1e+21}, "seebeck_coefficient_at_that_power_factor_microvolt_per_K": {"300 K": 171, "600 K": 203, "900 K": 242}, "gap_of_these_bands_eV": 5.4}, "structure": {"cell": {"a": 5.672, "b": 7.089, "c": 11.007, "beta": 117.84}, "sites": [["Sr", "4e", 0.0296, 0.0004, 0.3026], ["Sr", "4e", 0.3135, 0.1579, 0.0767], ["Si", "4e", 0.3394, 0.7212, 0.0812], ["O", "4e", 0.155, 0.6773, 0.6411], ["O", "4e", 0.2428, 0.6817, 0.4291], ["O", "4e", 0.2908, 0.0042, 0.5699], ["O", "4e", 0.3459, 0.2307, 0.8222]], "relaxed_in": "r²SCAN", "starting_structure": "a calculated one from the Materials Project"}, "ground_state": {"method": "r²SCAN", "program": "dft", "energy_above_hull_meV_per_atom": 0, "magnetic_order": "none"}, "notes_on_the_results": {"notes": ["The holes are so heavy that they may hop rather than move in bands, which the calculation assumes.", "The bands have a gap of 5.40 eV, against a gap of 5.40 eV without spin–orbit coupling.", "Within 0.3 eV of their top, the valence bands have maxima at the zone-boundary point k = (0.5, 0, 0) (one valley), at Γ (one valley, 0.03 eV lower), at a point near k = (0.18, 0, −0.4) (2 valleys, 0.07 eV lower), at the zone-boundary point k = (0.5, 0, 0) (one valley, 0.09 eV lower) and further off at other points. Here k is in the reciprocal axes of the conventional cell. Valleys with a barrier of under 15 meV between them count as one. Where two bands cross, the interpolation can make the crossing look like a valley.", "The sums count the calculated bands' states within 1.2 eV of the band edges, with BoltzTraP2's limit on the Fermi function's argument (fd._FD_XMAX) set to 60. For the second set, our script finds the mean squared velocity at each energy in bins of 0.005 meV, on up to eight randomly shifted k-meshes.", "BoltzTraP2 interpolated the bands from 425 k-points that symmetry leaves distinct, and misses further points near the edges by about 1 meV. The crystal's lattice planes lie up to 9.7 Å apart, so each k-point near a band edge was put on a line of 12 across the zone, at right angles to those planes. As a check, the sums were repeated with lines of half as many, and with a Fourier series that is smoother from one line to the next, each time with other random shifts. That changes the given tables of Seebeck coefficients and conductivities by 3% or less, with a coefficient's size taken as at least 86 μV/K and at most 500. Any that it changes by over 5%, or doesn't give, is null, as is an axis's coefficient wherever its conductivity is. So is any mass or power factor that rests on one, or itself changes by over 10%, or whose best doping isn't settled.", "The highest power factor is sought among the dopings of 10¹⁷ to 10²¹ per cm³ that give the coefficient the carriers' own sign, and leave the Fermi level within 0.5 eV of the gap. At 600 and 900 K it is still rising at one of those limits."]}, "run_times": {"this_property": ["r²SCAN+SOC single point with band energies, 5 runs (28 atoms, 24 k-points): from 40 s (bands at 33 k-points) to 3.8 min (bands at 144 k-points) on 16 vCPUs, summing to 9.1 min.", "BoltzTraP2, band interpolation and Boltzmann transport, 3 runs (28 atoms, 22 bands): from 26 s (275 irreducible k-points) to 29 s (425 irreducible k-points) on 4 vCPUs (AMD EPYC), summing to 82 s.", "BoltzTraP2, band interpolation and search for valleys (28 atoms, 22 bands, 143 irreducible k-points): 3 s on 4 vCPUs (AMD EPYC).", "Together these used 2.5 vCPU-hours."]}}